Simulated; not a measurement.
{"formula": "Ag3Cd4F12", "space_group": "Im-3", "property": "magnetocrystalline anisotropy and orbital moments", "method": {"name": "r²SCAN with spin–orbit coupling, by second variation with a local stand-in for r²SCAN's exchange–correlation kernel in the spins' response", "program": "dft", "known_error": "On 20 ferromagnetic metals in our tests, given their measured structures and orders, it had the measured easy direction for 15 and the anisotropy constant within a factor of two for 10, but another order can reverse its sign."}, "notes": ["These values belong to the calculated collinear order, which may well not be the real one, and another order would have others.", "The finest k-mesh has 125 points, with 166 empty bands and a smearing of 0.1 eV.", "By its cubic symmetry the crystal has no anisotropy of second order.", "The remaining notes are on the crystal's structure and ground state.", "Without a U, r²SCAN can turn an insulating oxide or halide with moments into a metal.", "r²SCAN can give a metal moments that are too large, or that the real one lacks, and can choose the wrong order."], "caution": "The crystal's structure or ground state is in some doubt; see the notes after the results.", "values": {"anisotropy_constant_MJ_per_m3": null}, "structure": {"cell": {"a": 8.428}, "sites": [["Ag", "6b", 0, 0.5, 0.5], ["Cd", "8c", 0.25, 0.25, 0.25], ["F", "24g", 0, 0.1947, 0.3151]], "relaxed_in": "r²SCAN", "starting_structure": "a calculated one from the Alexandria database"}, "ground_state": {"method": "r²SCAN", "program": "dft", "energy_above_hull_meV_per_atom": 58, "magnetic_order": "ferromagnetic", "kind_of_order_is_decided_in_this_method": false}, "notes_on_the_results": {"notes": ["None of the figures below is given as a value, since it is an oxide or a halide that comes out as a metal, which is often false and then spoils the anisotropy.", "Spin–orbit coupling is added to the collinear state by second variation. In r²SCAN the spin moments within atomic spheres are Ag 0.22 μB.", "Orbital moments within atomic spheres, in second variation, with the spins along a, and positive where parallel to the atom's spin: Ag 0.059 μB.", "The remaining notes are on the crystal's structure and ground state.", "The magnetic order is undecided, since the lowest states are too close to rank with confidence."]}, "run_times": {"this_property": ["r²SCAN single point with force-theorem magnetic anisotropy (19 atoms, 5×5×5 k-mesh, spin-polarised): 37 s on 16 vCPUs (Intel Xeon)."]}}